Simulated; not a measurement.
{"property": "binding energies and charge levels of a defect pair", "host": "crystalline InGaZnO₄, with Ga and Zn ordered in rows", "formula": "InGaZnO4", "space_group": "P2/m", "defect": "a vacancy of Zn next to a vacancy of Zn", "symbol": "v_Zn–v_Zn", "method": "The defects' values and the gaps are calculated by DFT, and not measured. The main ones are the hybrid HSE06's, with PBE0's and r²SCAN's beside them where those were obtained. The program is the DFT code, a plane-wave PAW code, at 420 eV, with one mean-value k-point in each supercell. In every functional the cell is held at r²SCAN's lattice, and the host's sites and the distances between them are r²SCAN's. At each charge r²SCAN relaxed many starts in the small cell (sites, bonds made or broken, spins and random moves), and the best of those in the main cell. HSE06 then relaxed the best few at the charges that might be stable, with further starts where a carrier might settle on one atom. PBE0, whose gap is wider, relaxed HSE06's lowest states again. Charged cells have Kumagai and Oba's correction (Phys. Rev. B 89, 195205), by our own code, with the static permittivity. Band edges are the perfect crystal's in the same functional, a hybrid's from a coarse mesh plus r²SCAN's change to a fine one, and they aren't shifted to the measured gap. As a check of the size, r²SCAN's lowest structures were relaxed again in the large cell. There is no spin–orbit coupling, dispersion term or vibrational energy. Each run's spin is collinear and fixed. Open shells with no net spin were tried only on dangling bonds in a covalent crystal, or where some moments had turned over by themselves. Holes on separate anions were mostly tried only with parallel spins, so their net spin is undecided.", "known_error": "Against 60 measured levels of pairs, most of them in Si and none a deep one in an oxide, this method's HSE06 missed by 0.09 eV on average and by at most 0.42, so close levels or spins may be in the wrong order, and 14 of the 60 came out metastable or at or beyond a band's edge. Against 18 measured binding energies HSE06 missed by 0.21 eV on average and by at most 0.74, nearly always binding too strongly. Other functionals' values weren't checked against measurements. Levels in wide-gap oxides and nitrides are probably less sure, since they move with the share of exact exchange. The large cell moved about 95% of r²SCAN's levels and bindings by 0.09 eV or less, though it tends to move a layered host's further. Searching 61 defects again, with three times the random moves, found a lower state in HSE06 for 5 of them, by 0.2 to 0.5 eV, and at 7 of 183 stable charges.", "definitions": "The two parts are nearest neighbours of their kinds of site, and an interstitial lies beside its partner or on an atom beside it. A binding energy is the separate parts' energy less the pair's, so it's positive where they attract. At a fixed charge the parts share it in the cheapest way that their counted states allow, which may leave a hole (h⁺) or an electron (e⁻) to the crystal. At a given Fermi level each has its own stable charge, and electrons come and go at that level. A neutral defect is the lowest of its neutral state and its charged ones with their carriers given to the crystal, at the band's edge or self-trapped. Each charge has the lowest sites, shape and spin that were found for it, so a level may join states on unlike sites. Levels are thermodynamic. Stable charges, structures and unlabelled values are HSE06's. A level at or just beyond an edge is of a localised state, and may lie inside the real gap, above all where HSE06's is too narrow. Another functional's values are for the same charges, from its own valence band, and may lie outside its own gap. They're left out where no such state was obtained in it, or its lowest isn't counted. A state isn't counted if a carrier has over 30% of its weight spread on the far half of the atoms, so shallow, hydrogen-like levels are missing, and such a donor or acceptor shows as charged across the gap. Nor is one in which the host breaks down at an extreme charge, by joining its anions with more holes than the parts bring or by further atoms leaving their sites, though most that have a milder charge's shape do count, as do most pairs with v_O at +2. Such states weren't searched in full. A state's energy is its cell's less the perfect cell's, with its electrons exchanged at the valence band's top and no reservoir for its atoms. Its nearest atoms are in Å from its middle. An atom's moment is the spin in its share of the cell, which can be a neighbour's dangling bond's. A small v is a vacancy.", "notes_with_values_in_HSE06_unless_they_name_another_method": ["Some of these results are doubtful; see the notes after them."], "band_gap_eV": {"HSE06": 2.98, "PBE0": 3.68, "r2SCAN": 1.78}, "binding_energies": {"at_fixed_charge": [{"reaction": "v_Zn(-1) + v_Zn(+1) → v_Zn–v_Zn(0)", "binding_eV": {"HSE06": 1.9, "r2SCAN": 1.5}}, {"reaction": "v_Zn(-2) + v_Zn(+1) → v_Zn–v_Zn(-1)", "binding_eV": {"HSE06": 1.44, "r2SCAN": 1.37}}, {"reaction": "v_Zn(-2) + v_Zn(-1) → v_Zn–v_Zn(-3)", "binding_eV": {"HSE06": -0.13, "PBE0": -0.12, "r2SCAN": -0.44, "r2SCAN_in_the_large_cell": -0.43}}, {"reaction": "v_Zn(-2) + v_Zn(-2) → v_Zn–v_Zn(-4)", "binding_eV": {"HSE06": -1.26, "PBE0": -1.26, "r2SCAN": -1.32, "r2SCAN_in_the_large_cell": -1.29}}], "by_fermi_level_in_HSE06": [{"fermi_level": "the valence band's top", "reaction": "v_Zn(+1) + v_Zn(+1) + 2 e⁻ → v_Zn–v_Zn(0)", "doubt": "Undecided, since in HSE06 it would move by -0.8 eV with the rearranged states that aren't counted.", "binding_eV": {"HSE06": -0.59}}, {"fermi_level": "mid-gap", "reaction": "v_Zn(-2) + v_Zn(-2) → v_Zn–v_Zn(0) + 4 e⁻", "binding_eV": {"HSE06": 0.64}}, {"fermi_level": "the conduction band's bottom", "reaction": "v_Zn(-2) + v_Zn(-2) → v_Zn–v_Zn(-4)", "binding_eV": {"HSE06": -1.26}}], "between_neutral_defects_in_HSE06": {"binding_eV": {"HSE06": 1.95}, "with_their_carriers_in_the_crystal": []}, "further_apart_in_r2SCAN": {"charge": -4, "about": "Some pairings beyond nearest neighbours, on the nearest pair's kinds of site, each relaxed once at its spin, with no search. A negative energy means that it's bound more strongly.", "pairings": [{"sites_apart_Å": 4.61, "energy_above_the_nearest_pair_eV": {"r2SCAN": -0.1}}, {"sites_apart_Å": 4.68, "energy_above_the_nearest_pair_eV": {"r2SCAN": 0.02}}]}}, "stable_charges_in_HSE06": [0, -1, -3, -4], "charge_transition_levels": [{"transition": "(0/-1)", "above_valence_band_eV": {"HSE06": 1.57, "PBE0": 1.95, "r2SCAN": 0.64, "r2SCAN_in_the_large_cell": 0.64}, "below_conduction_band_in_HSE06_eV": 1.41}, {"transition": "(-1/-3)", "above_valence_band_eV": {"HSE06": 2.03, "PBE0": 2.41, "r2SCAN": 0.97, "r2SCAN_in_the_large_cell": 0.95}, "below_conduction_band_in_HSE06_eV": 0.96}, {"transition": "(-3/-4)", "above_valence_band_eV": {"HSE06": 2.24, "PBE0": 2.64, "r2SCAN": 1.39, "r2SCAN_in_the_large_cell": 1.37}, "below_conduction_band_in_HSE06_eV": 0.74}], "levels_of_metastable_charges_between": [{"transition": "(-1/-2)", "above_valence_band_eV": {"HSE06": 2.16, "r2SCAN": 1.15}, "below_conduction_band_in_HSE06_eV": 0.82}, {"transition": "(-2/-3)", "above_valence_band_eV": {"HSE06": 1.89, "r2SCAN": 0.79}, "below_conduction_band_in_HSE06_eV": 1.09}], "parts_alone": {"v_Zn": {"stable_charges_in_HSE06": [1, -2], "charge_transition_levels": [{"transition": "(+1/-2)", "above_valence_band_eV": {"HSE06": 1.2, "r2SCAN": 0.21}, "below_conduction_band_in_HSE06_eV": 1.78}], "levels_of_metastable_charges_between": [{"transition": "(+1/0)", "above_valence_band_eV": {"HSE06": 1.27}, "below_conduction_band_in_HSE06_eV": 1.72}, {"transition": "(0/-1)", "above_valence_band_eV": {"HSE06": 1.22, "PBE0": 1.6}, "below_conduction_band_in_HSE06_eV": 1.76}, {"transition": "(-1/-2)", "above_valence_band_eV": {"HSE06": 1.11, "PBE0": 1.49, "r2SCAN": 0.51, "r2SCAN_in_the_large_cell": 0.51}, "below_conduction_band_in_HSE06_eV": 1.88}]}}, "states": [{"method": "HSE06", "charge": 0, "stable_for_fermi_levels_eV": [0.0, 1.57], "net_spin_μB": 2, "structure": "One O lies between the sites, with 1 O at 1.19 Å. A 5-fold site of Zn is empty, 2.21 Å from the O. A 5-fold site of Zn is empty, 1.22 Å from the O. A 4-fold site of O is empty, 1.03 Å from the O. Of the host's other atoms, these have drawn together: In–O from 3.38 to 2.44 Å. Of the host's other atoms, these have drawn apart: In–O from 2.17 to 3.06 Å and O–In from 2.15 to 3.00 Å. Its largest moments, in μB, are 1.02 on O and 0.92 on O.", "energy_eV": {"HSE06": 6649.426}, "of_which_Kumagai_Oba_correction_eV": 0, "nearest_atoms": ["O -0.16 0.35 -0.28", "O -0.73 0.84 -1.20", "O -0.98 3.17 0.39", "O 2.39 -2.70 0.45", "Ga 2.46 1.27 0.01", "O -2.90 0.06 0.28", "O -1.27 -2.77 0.25", "O 0.57 -1.63 -2.19", "O 2.07 1.06 1.93", "Ga 0.59 0.18 2.68", "O 0.67 -1.61 2.35", "O -0.92 1.15 2.36", "O 2.23 1.12 -1.83"], "next_state_found": {"method": "HSE06", "higher_by_eV": {"HSE06": 0.5}, "net_spin_μB": 0, "structure": "One O lies between the sites, with 2 O at 1.39 to 1.45 Å. A 5-fold site of Zn is empty, 3.72 Å from the O. A 5-fold site of Zn is empty, 1.07 Å from the O. A 4-fold site of O is empty, 1.53 Å from the O."}}, {"method": "HSE06", "charge": -1, "stable_for_fermi_levels_eV": [1.57, 2.03], "net_spin_μB": 1, "structure": "One O lies between the sites, with 1 O at 1.29 Å and 1 In at 2.27 Å. A 5-fold site of Zn is empty, 2.82 Å from the O. A 5-fold site of Zn is empty, 1.38 Å from the O. A 4-fold site of O is empty, 1.23 Å from the O. Its largest moments, in μB, are 0.51 on O and 0.47 on O.", "energy_eV": {"HSE06": 6650.995}, "of_which_Kumagai_Oba_correction_eV": 0.384, "nearest_atoms": ["O 0.13 0.40 -0.32", "O 0.84 0.26 0.75", "O 1.09 -2.08 -1.29", "O -0.52 2.88 1.23", "O 2.88 -3.03 1.26", "O -2.43 -0.24 1.11", "O -0.80 -3.09 1.07", "In 1.19 -0.23 -2.23", "In -2.37 -0.22 -2.31", "In -0.57 2.87 -2.28", "O 1.16 -1.92 3.19", "O -0.48 0.87 3.25", "O 1.00 1.72 -3.08", "O -2.14 1.71 -3.22", "O -0.61 -0.99 -3.24", "O 2.82 0.85 -1.12", "Ga 2.74 0.88 0.79"], "next_state_found": {"method": "HSE06", "higher_by_eV": {"HSE06": 0.08}, "net_spin_μB": 1, "structure": "One O lies between the sites, with 1 O at 1.29 Å and 1 In at 2.27 Å. A 5-fold site of Zn is empty, 1.37 Å from the O. A 4-fold site of O is empty, 1.29 Å from the O. A 5-fold site of Zn is empty, 2.78 Å from the O. Its largest moments, in μB, are 0.52 on O and 0.46 on O."}}, {"method": "HSE06", "charge": -2, "stable_for_fermi_levels_eV": null, "net_spin_μB": 0, "structure": "One O lies between the sites, with 1 O at 1.48 Å and 2 Ga at 1.86 to 1.94 Å. A 5-fold site of Zn is empty, 2.83 Å from the O. A 5-fold site of Zn is empty, 2.84 Å from the O. A 4-fold site of O is empty, 1.26 Å from the O.", "energy_eV": {"HSE06": 6653.158}, "of_which_Kumagai_Oba_correction_eV": 1.026}, {"method": "HSE06", "charge": -3, "stable_for_fermi_levels_eV": [2.03, 2.24], "net_spin_μB": 1, "structure": "A 5-fold site of Zn is empty. A 5-fold site of Zn is empty. The two empty sites are 3.30 Å apart. Its largest moments, in μB, are 0.95 on O.", "energy_eV": {"HSE06": 6655.047}, "of_which_Kumagai_Oba_correction_eV": 1.938, "nearest_atoms": ["O 0.87 0.51 0.39", "O -0.88 1.41 -2.02", "O 0.79 -1.48 -2.03", "O 2.65 -2.38 0.47", "O -0.75 3.49 0.48", "O -2.69 0.35 0.35", "O -1.05 -2.50 0.34", "O 0.93 -1.36 2.47", "O -0.71 1.49 2.48"], "next_state_found": {"method": "HSE06", "higher_by_eV": {"HSE06": 0.33}, "net_spin_μB": 1, "structure": "A 5-fold site of Zn is empty. A 5-fold site of Zn is empty. The two empty sites are 3.22 Å apart. Of the host's other atoms, these have drawn together: In–O from 3.27 to 2.32 Å. Its largest moments, in μB, are 0.90 on O."}}, {"method": "HSE06", "charge": -4, "stable_for_fermi_levels_eV": [2.24, 2.98], "net_spin_μB": 0, "structure": "One In lies between the sites, with 4 O at 2.01 to 2.16 Å and 1 Ga at 2.94 Å. A 6-fold site of In is empty, 1.37 Å from the In. A 5-fold site of Zn is empty, 2.45 Å from the In. A 5-fold site of Zn is empty, 2.44 Å from the In.", "energy_eV": {"HSE06": 6657.292}, "of_which_Kumagai_Oba_correction_eV": 2.99, "nearest_atoms": ["In 0.30 0.18 -0.48", "O -1.39 1.22 -0.80", "O 0.38 -1.80 -0.81", "O 0.68 0.39 1.55", "O 2.28 -2.59 1.63", "O -1.12 3.28 1.65", "O 2.17 1.25 -0.58", "O -3.05 0.12 1.50", "O -1.43 -2.70 1.50", "O 0.47 2.28 -2.79", "O 2.24 -0.75 -2.81", "O -1.43 -0.82 -3.04", "O 0.54 -1.57 3.65", "O -1.09 1.26 3.66", "Ga 2.26 1.30 1.41"], "next_state_found": {"method": "HSE06", "higher_by_eV": {"HSE06": 0.19}, "net_spin_μB": 0, "structure": "A 5-fold site of Zn is empty. A 5-fold site of Zn is empty. The two empty sites are 3.22 Å apart. Of the host's other atoms, these have drawn together: In–O from 3.27 to 2.32 Å and O–In from 3.27 to 2.32 Å."}}], "search": {"charges_tried": [-6, -5, -4, -3, -2, -1, 0, 1, 2], "r2SCAN_relaxations_in_the_small_cell": 382, "r2SCAN_relaxations_in_the_main_cell": 54, "HSE06_relaxations": 65}, "host_crystal": {"lattice": "relaxed in r²SCAN", "primitive_cell_Å": ["6.6339 0.0247 0.0277", "-1.6478 2.8541 0.0000", "1.6985 0.9806 8.6079"], "atoms_Å": ["Ga 1.6543 2.8578 0.0470", "In 1.6927 2.8800 5.5759", "Ga 0.0327 1.9216 2.4968", "O 1.6350 2.8467 2.2002", "O 0.0520 1.9327 0.3436", "O 6.6606 1.9428 4.4664", "O 5.0066 0.9878 6.7130", "Zn 1.6929 0.9774 8.5639", "In 5.0097 2.8923 5.5897", "Zn 3.3403 1.9285 2.5878", "O 5.0529 2.9173 2.3209", "O 3.2680 1.8868 0.2505", "O 3.3670 1.9440 4.5695", "O 1.6662 0.9620 6.5822"], "static_permittivity_in_r2SCAN_xx_yy_zz": [9.2, 9.1, 17.2], "supercells": {"small": {"atoms": 84, "nearest_image_Å": 9.9}, "main": {"atoms": 168, "nearest_image_Å": 13.2, "matrix": [[-2, -3, 1], [0, 3, -1], [-1, -3, -1]], "k_point": [0.147, 0.187, -0.292]}, "large": {"atoms": 336, "nearest_image_Å": 17.3}}}, "notes_on_the_results": {"notes_with_values_in_HSE06_unless_they_name_another_method": ["v_Zn–v_Zn(0) is metastable: in r²SCAN the same atoms are 0.18 eV lower as another defect, which isn't counted and wasn't itself searched. There: One O lies 0.71 Å from a 5-fold site of Zn, with 2 O at 1.44 to 1.46 Å. A 5-fold site of Zn is empty, 3.48 Å from the O. A 4-fold site of O is empty, 1.97 Å from the O. The two empty sites are 1.98 Å apart.", "v_Zn–v_Zn(-4) has a charge correction of 3.0 eV, so its energy is less sure.", "In r²SCAN, at some Fermi levels, the atoms of v_Zn–v_Zn are lower as another defect of charge 0, which isn't counted. There: One O lies 0.71 Å from a 5-fold site of Zn, with 2 O at 1.44 to 1.46 Å. A 5-fold site of Zn is empty, 3.48 Å from the O. A 4-fold site of O is empty, 1.97 Å from the O. The two empty sites are 1.98 Å apart.", "v_Zn–v_Zn(+1) has a state in which atoms of the host have joined or left their sites to take the further holes, which isn't counted. It would lie under the less positive charges for a Fermi level below 0.68 eV.", "v_Zn(+1) has more of the host's atoms off their sites than at -2, so its further carriers may be held by the rearranged host as much as by the defect.", "v_Zn(+1) wasn't searched in full, and its shape wasn't carried to further charges or to pairs, so a pair's binding against it may be too weak.", "v_Zn(0) has more of the host's atoms off their sites than at -2, so its further carriers may be held by the rearranged host as much as by the defect.", "v_Zn(+2) has a state in which atoms of the host have joined or left their sites to take the further holes, which isn't counted. It would lie under the less positive charges for a Fermi level below 0.72 eV."]}, "run_times": ["search of many r²SCAN relaxations, four at a time, in the small cell, 12 runs (82 to 83 atoms): 428 to 2,416 s each on 16 vCPUs (AMD EPYC).", "r²SCAN relaxation, in the main cell, 57 runs: 71 to 675 s each on 8 vCPUs (AMD EPYC, Intel Xeon).", "HSE06 band edges, in the primitive cell (14 atoms): 20 s on 32 vCPUs (AMD EPYC).", "r²SCAN band edges, in the primitive cell, 2 runs (14 atoms): 8 to 75 s each on 32 vCPUs (AMD EPYC).", "HSE06 relaxation, in the main cell, 66 runs: 7 to 38 s each on one H100.", "r²SCAN relaxation, in the large cell: 64 s on 32 vCPUs (AMD EPYC).", "r²SCAN relaxation, in the large cell, 4 runs: 7 to 15 s each on one H100.", "PBE0 relaxation, in the main cell, 5 runs: 6 to 14 s each on one H100.", "PBE0 band edges, in the primitive cell (14 atoms): 19 s on 32 vCPUs (AMD EPYC)."]}